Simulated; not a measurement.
{"formula": "Co3Sn2S2", "space_group": "R-3m", "property": "sound speeds, the Debye temperature, and rough estimates of the thermal conductivity", "method": {"name": "Christoffel's equation for sound, starting from the crystal as relaxed in vdW-DF2", "program": "VASP 6.6.1", "run_in": "vdW-DF2", "by_quantity": ["Debye temperature, longitudinal speed of sound, transverse speed of sound: vdW-DF2, from the elastic constants"], "in_general": "The elastic constants, from strained cells in the ground state's own method, give the speeds and the Debye temperature. Cahill's model gives the conductivity of a glass, and Slack's formula a rough one for the crystal, with no scattering calculated and the anharmonicity guessed from Poisson's ratio. In our test on 51 measured crystals, with r²SCAN's elastic constants, Slack's was typically off by a factor of 2.6, either way. The ground state's own program gives the stresses. Our own scripts fit the elastic constants to them, and apply the published formulas.", "caveats": ["The ground state's runs didn't search the filling of the open d or f shell, so a state of lower energy, perhaps with a gap, may have been missed."]}, "values": {"longitudinal_sound_speed_of_a_polycrystal_in_km/s": 4.24, "shear_sound_speed_of_a_polycrystal_in_km/s": 2.32, "Debye_mean_of_the_sound_speeds_in_km/s": 2.57, "highest_sound_speed_in_any_direction_in_km/s": 4.53, "lowest_sound_speed_in_any_direction_in_km/s": 1.92, "acoustic_impedance_of_a_polycrystal_in_MRayl": 27.1, "Debye_temperature_from_the_elastic_constants_in_K": 293, "least_lattice_thermal_conductivity_at_300_K_by_Cahill's_model_in_W/(m_K)": 0.68, "lattice_thermal_conductivity_at_300_K_by_Slack's_formula_in_W/(m_K)": null}, "structure": {"cell": {"a": 5.634, "c": 13.575}, "sites": [["Co", "9d", 0.5, 0, 0.5], ["Sn", "3a", 0, 0, 0], ["Sn", "3b", 0, 0, 0.5], ["S", "6c", 0, 0, 0.2776]], "relaxed_in": "vdW-DF2", "starting_structure": "a measured one from the Crystallography Open Database"}, "notes_on_the_results": {"notes": ["Sound, from the elastic constants by VASP's vdW-DF2: in a polycrystal 4.24 km/s lengthwise and 2.32 in shear, from a bulk modulus of 68.9 GPa, a shear modulus of 34.4 GPa and a density of 6.38 g/cm³. Its acoustic impedance is 27.1 MRayl.", "The three waves' speeds in km/s are 4.06, 2.69 and 1.92 along a; 4.49, 2.64 and 2.64 along c. Over all directions they range from 1.92 to 4.53.", "Debye temperature: 293 K, from a mean speed of 2.57 km/s, which is over the single crystal's directions and weights the slowest waves most.", "Cahill's model gives 0.68 W/(m K) at 300 K for the conductivity that its lattice would have as a glass, which is roughly the least that it could have.", "In vdW-DF2 it is a metal, whose electrons carry and scatter heat, so Slack's estimate is left out."]}, "run_times": {"this_calculation": ["The learned potential PET-OMat, finite-difference Hessian to precondition DFT's relaxation, 5 runs (7 atoms): 12 to 13 s each on 4 vCPUs (AMD EPYC), summing to 62 s.", "VASP, vdW-DF2 relaxation in a fixed cell for the elastic constants, 5 runs (7 atoms, 12×12×12 k-mesh, spin-polarised): from 11 min (2 steps) to 5.0 h (3 steps) on 16 vCPUs, summing to 9.0 h.", "Together these used 143 vCPU-hours."]}}